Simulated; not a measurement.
{"property": "energy of a planar fault", "host": "Rh", "host_structure": "fcc", "fault": "coherent twin boundary on (1 1 1)", "condition": "+3% of normal strain", "series": ["The coherent twin boundary on (1 1 1) in fcc Rh, by normal strain"], "definition": "The energy is the excess over the perfect crystal, for each unit of the fault's area. The strain lies along the normal, with the plane's lattice held. Every functional's energy is at r²SCAN's constant normal stress, and counts the work done against that, which is most of the strain's effect, so their agreement on it says little.", "method": "r²SCAN, with plane waves and PAW, in a periodic cell of 16 atoms with no vacuum, and two boundaries in its 36 Å. The stacking defines the structure, so none was searched for. The atoms and the cell relaxed along the normal, keeping the threefold symmetry. The plane waves faded out smoothly about a cutoff of 450 eV, with Gaussian smearing of 0.2 eV, and energies are taken to zero width. It was relaxed on 23×23×2 k-points, and its energy is on 41×41×3. The DFT code's search for lower electronic states ran on each final structure, and included magnetic ones. PBEsol, RPBE and LDA repeated it as single points on r²SCAN's structures, at 360, 360 and 360 eV. The structures were scaled by 0.995 for PBEsol, 1.014 for RPBE and 0.988 for LDA, which brings the pure host to that functional's own volume. There is no spin–orbit coupling, and no vibration or temperature. Neighbours are listed out to 3.28 Å, or to 1.22 times the nearest one's distance if that is more.", "known_errors": "Against measured intrinsic faults in eight fcc metals, three of them from compilations, the median error was 7% (11 mJ/m²) in r²SCAN, 9% in PBEsol and 21% in RPBE. Other stackings weren't checked, nor any hcp metal but Co. Cells half as long again moved 14 faults' energies by 1.2 mJ/m² (0.5%) on average, and at most by 9 (2.5%). A metal's expansion is an estimate, corrected by the finer mesh's stress and a guessed stiffness, and can differ by 0.05 Å from its relaxed structure's. The effect of strain or of carriers hasn't been checked against measurements.", "fault_energy_mJ_per_m2": {"r2SCAN": 108, "PBEsol": 99.6, "RPBE": 83.1, "LDA": 105}, "agreement": "The methods agree on the sign. They span 24.9, or 25% of their mean size.", "at_the_fault_r2SCAN": {"energy_for_each_cell_of_the_plane_meV": 42.3, "area_of_that_cell_ang2": 6.26, "on_the_coarser_mesh_mJ_per_m2": 105, "expansion_along_the_normal_ang": 0.01, "layers_by_cubic_or_hexagonal_stacking": "cccchccccccchccc", "nearest_inequivalent_atoms": [{"element": "Rh", "height_ang": -4.52, "stacking": "cubic", "neighbours_ang": "6 Rh at 2.688, 3 Rh at 2.735, 3 Rh at 2.743", "bader_charge_e": 0.0}, {"element": "Rh", "height_ang": -2.27, "stacking": "cubic", "neighbours_ang": "6 Rh at 2.688, 3 Rh at 2.735, 3 Rh at 2.752", "bader_charge_e": 0.0}, {"element": "Rh", "height_ang": 0.0, "stacking": "hexagonal", "neighbours_ang": "6 Rh at 2.688, 6 Rh at 2.752", "bader_charge_e": -0.01}]}, "perfect_crystal_r2SCAN": {"space_group": "Fm-3m (225)", "unstrained_cell_to_which_the_indices_refer": {"a_ang": 3.801, "b_ang": 3.801, "c_ang": 3.801, "alpha": 90.0, "beta": 90.0, "gamma": 90.0}, "bulk_modulus_at_fixed_shape_and_sites_GPa": 281, "stress_xx_yy_zz_GPa_tension_positive": [3.9, 3.9, 14.2], "atoms": [{"element": "Rh", "neighbours_ang": "6 Rh at 2.688, 6 Rh at 2.742", "bader_charge_e": 0.0}]}, "structure_r2SCAN": {"space_group": "P6_3/mmc (194)", "cell_ang": [[2.688, 0.0, 0.0], [1.344, 2.328, 0.0], [0.0, 0.0, 36.19]], "atoms_ang": ["Rh 0.000 0.000 -0.011", "Rh 2.688 1.552 2.250", "Rh 1.344 0.776 4.512", "Rh 0.000 0.000 6.763", "Rh 2.688 1.552 9.037", "Rh 0.000 0.000 11.310", "Rh 1.344 0.776 13.562", "Rh 2.688 1.552 15.823", "Rh 0.000 0.000 18.084", "Rh 1.344 0.776 20.345", "Rh 2.688 1.552 22.607", "Rh 0.000 0.000 24.859", "Rh 1.344 0.776 27.132", "Rh 0.000 0.000 29.405", "Rh 2.688 1.552 31.657", "Rh 1.344 0.776 33.918"]}, "run_times": ["r²SCAN relaxation of the perfect crystal, in the DFT code (1 atoms): 13 s on 8 vCPUs (AMD EPYC).", "r²SCAN relaxation of a fault, with single points of it and of the perfect crystal, in the DFT code (16 atoms): 412 s on 16 vCPUs (AMD EPYC).", "PBEsol search for the perfect crystal's volume, in the DFT code (1 atoms): 7 s on 8 vCPUs (AMD EPYC).", "PBEsol single points on r²SCAN's structures, in the DFT code (16 atoms): 129 s on 16 vCPUs (AMD EPYC).", "RPBE search for the perfect crystal's volume, in the DFT code (1 atoms): 8 s on 8 vCPUs (AMD EPYC).", "RPBE single points on r²SCAN's structures, in the DFT code (16 atoms): 173 s on 16 vCPUs (AMD EPYC).", "LDA search for the perfect crystal's volume, in the DFT code (1 atoms): 5 s on 8 vCPUs (AMD EPYC).", "LDA single points on r²SCAN's structures, in the DFT code (16 atoms): 121 s on 16 vCPUs (AMD EPYC)."]}